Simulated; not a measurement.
{"formula": "Pd3BiTe", "space_group": "P2/m", "property": "electric field gradients and quadrupole couplings", "method": {"name": "r²SCAN", "program": "our DFT code", "known_error": "In our tests on 74 crystals, 83 quadrupole couplings of various elements lay typically 10% from the measured ones, and within 25% four times in five, though small ones can be far off."}, "notes": ["The gradients are for atoms at rest. Vzz is the tensor's principal value of largest size. A coupling is the size of eQVzz/h, for the isotope's tabulated quadrupole moment Q (Stone, IAEA, INDC(NDS)-0833, 2021, and for Bi arXiv:2503.19488). A site's number counts its element's sites in the structure's order. The gradients are calculated with harder PAW data than usual, which can change the gradients at elements other than Bi by about a tenth.", "Spin–orbit coupling is left out, which can move the gradients at and beside Bi and Te. In our tests it moved some heavy elements' by next to nothing, and Bi's in Bi₂Se₃ by over half."], "caution": "Some of these results are doubtful; see the notes after them.", "values": {"sites": {"Pd1": {"Vzz_1e21_V_per_m2": 5.52, "asymmetry": 0.29, "isotope": "105Pd", "quadrupole_coupling_size_MHz": 88.2, "highest_NQR_line_MHz": 26.0}, "Pd2": {"Vzz_1e21_V_per_m2": 7.8, "asymmetry": 0.37, "isotope": "105Pd", "quadrupole_coupling_size_MHz": 125, "highest_NQR_line_MHz": 36.4}, "Pd3": {"Vzz_1e21_V_per_m2": 3.27, "asymmetry": 0.74, "isotope": "105Pd", "quadrupole_coupling_size_MHz": 52.1, "highest_NQR_line_MHz": 14.4}, "Bi": {"Vzz_1e21_V_per_m2": -29.0, "asymmetry": 0.48, "Vzz_axis": "towards a neighbouring Pd", "isotope": "209Bi", "quadrupole_coupling_size_MHz": 296, "highest_NQR_line_MHz": 48.4}, "Te": {"Vzz_1e21_V_per_m2": 16.1, "asymmetry": 0.74}}}, "structure": {"cell": {"a": 5.862, "b": 5.739, "c": 6.546, "beta": 97.68}, "sites": [["Pd", "2i", 0, 0.2512, 0], ["Pd", "2j", 0.5, 0.2574, 0], ["Pd", "2m", 0.3001, 0, 0.3121], ["Bi", "2m", 0.2166, 0, 0.7146], ["Te", "2n", 0.2864, 0.5, 0.2791]], "relaxed_in": "r²SCAN", "starting_structure": "a calculated one from the Alexandria database"}, "ground_state": {"method": "r²SCAN", "program": "our DFT code", "energy_above_hull_meV_per_atom": 91, "magnetic_order": "none"}, "notes_on_the_results": {"notes": ["By Löwdin's projections, Bi's p orbital along the axis of Vzz holds 1.12 electrons, and the two across it 0.99 each on average. These counts move charge from anions to cations, so they compare only between sites with like neighbours, and to about 0.03 electron. In our tests an imbalance of under 0.2 electron followed the gradient poorly.", "The gradient at Pd1, Pd2 and Pd3 is what is left of large parts that cancel. In our repeats of gradients over 0.3 × 10²¹ V/m² that passed our other checks, our DFT code's and VASP's sizes differed by over a quarter at 3 of 36 sites of Pd and 12 of 55 of Pt.", "At Pd1, Pd2, Pd3 and Te, a coarser mesh of k-points may change the gradient by up to a quarter, or by 0.04 × 10²¹ V/m² where it is small."]}, "run_times": {"this_property": ["Our DFT code, r²SCAN single point with electric field gradients, 2 runs (10 atoms, 800 eV cutoff): 59 s (1,800 k-points) and 85 s (880 k-points) on 16 vCPUs.", "Our DFT code, r²SCAN single point (10 atoms, 420 k-points): 27 s on 16 vCPUs (Intel Xeon).", "Together these used 46 vCPU-minutes."]}}